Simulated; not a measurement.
{"formula": "K2Sn2S5", "space_group": "C2/c", "property": "the band gap in LAK, TASK, mTASK or HLE17, semilocal stand-ins for a hybrid", "method": {"name": "a meta-GGA made for gaps, starting from the crystal as relaxed in r²SCAN+rVV10", "program": "VASP 6.6.1", "settings": {"functional": "LAK"}, "run_in": "LAK", "in_general": "Each meta-GGA is self-consistent on the ground state's structure and magnetic order, without spin–orbit coupling. In our tests against measured gaps, mean errors for s–p semiconductors and wide-gap insulators were: TASK +0.1 and −0.5 eV, mTASK +0.4 and +0.5, LAK −0.2 and −2.4, HLE17 −0.3 and −1.7, and r²SCAN −0.6 and −2.5. All were low for oxides with empty d shells, and TASK averaged −0.7 in oxides and fluorides. VASP gives the levels, and our own scripts find the band edges. Any check in GPAW calls Libxc through a wrapper of our own for LAK and HLE17, and makes some of its PAW files afresh."}, "values": {"band_gap_in_LAK_in_eV": 2.23, "excess_of_the_least_direct_gap_over_the_band_gap_in_LAK_in_eV": 0.24}, "structure": {"cell": {"a": 11.04, "b": 7.705, "c": 11.628, "beta": 108.19}, "sites": [["K", "8f", 0.2219, 0.1653, 0.3177], ["Sn", "8f", 0.0934, 0.3419, 0.9416], ["S", "4e", 0, 0.8236, 0.25], ["S", "8f", 0.02, 0.3677, 0.1191], ["S", "8f", 0.1965, 0.0476, 0.0396]], "relaxed_in": "r²SCAN+rVV10", "starting_structure": "a calculated one from the Materials Project"}, "notes_on_the_results": {"notes": ["Band gap in LAK, by VASP, on the structure that r²SCAN+rVV10 gave: 2.23 eV, indirect, from the zone-boundary point k = (1, 0, 0) to Γ. The least direct gap is 2.47 eV, at Γ. Here k is in the reciprocal axes of the conventional cell.", "Band gap in r²SCAN+rVV10 itself, by our DFT code in the ground state: 1.88 eV, indirect, from the zone-boundary point k = (1, 0, 0) to Γ."]}, "run_times": {"this_calculation": ["VASP, LAK ground state and band-edge search (18 atoms, 24 k-points): 10 min on 16 vCPUs (AMD EPYC)."]}}